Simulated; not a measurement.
{"formula": "C5H6LiN3O3", "space_group": "P2_1/c", "property": "lattice thermal conductivity", "of": {"temperature_K": 300}, "method": {"name": "the phonons' Boltzmann equation with three-phonon, four-phonon and isotope scattering, and wave-like tunnelling between branches, on forces from r²SCAN+rVV10", "program": "The DFT code, phono3py 4.13 and FourPhonon 1.3, with our own scripts for the force constants", "known_error": "In our tests near 300 K, some in PBEsol, crystals that were too anharmonic for this method or had imaginary modes came out at 0.3 to 4 times the measured value."}, "notes": ["An element's sites are numbered in the order in which the structure lists them.", "Wavevectors q are in the reciprocal axes of the conventional cell.", "The remaining notes are on the crystal's structure and ground state.", "The gap in r²SCAN+rVV10 is typically 20 to 30% too narrow, by our tests."], "caution": "Some of these results are doubtful; see the notes after them.", "structure": {"cell": {"a": 14.225, "b": 3.459, "c": 13.005, "beta": 106.45}, "sites": [["Li", "4e", 0.0669, 0.105, 0.4407], ["C", "4e", 0.1624, 0.6446, 0.1479], ["C", "4e", 0.2465, 0.5359, 0.1052], ["C", "4e", 0.2907, 0.2113, 0.4618], ["C", "4e", 0.3475, 0.5777, 0.1635], ["C", "4e", 0.3886, 0.1737, 0.5189], ["O", "4e", 0.0604, 0.5936, 0.3522], ["O", "4e", 0.078, 0.5733, 0.088], ["O", "4e", 0.1805, 0.7022, 0.7397], ["N", "4e", 0.2211, 0.1068, 0.5065], ["N", "4e", 0.376, 0.7194, 0.2635], ["N", "4e", 0.4176, 0.033, 0.618], ["H", "4e", -0.0077, 0.6268, 0.3123], ["H", "4e", 0.1014, 0.6681, 0.3046], ["H", "4e", 0.2676, 0.1725, 0.8812], ["H", "4e", 0.3218, 0.6691, 0.791], ["H", "4e", 0.4455, 0.2605, 0.4827], ["H", "4e", 0.4472, 0.8021, 0.2964]], "relaxed_in": "r²SCAN+rVV10", "starting_structure": "a measured one from the Crystallography Open Database"}, "values": {"conductivity_W_per_m_K": null}, "ground_state": {"method": "r²SCAN+rVV10", "program": "dft", "energy_above_hull_meV_per_atom": 141, "magnetic_order": "none"}, "notes_on_the_results": {"notes": ["The conductivity isn't settled, since the calculation gives its phonons a mean width of 17.0% of their frequencies, counting none as over 100%, which is too wide for the method, whose limit is 8%. That width may be the method's error, since the crystal has stiff bonds, with phonons up to 3758 cm⁻¹, and where such bonds swing, as in a molecular ion, this method can overstate four-phonon scattering. Without four-phonon scattering, whose calculated rates are unsure once they are so high, the mean width would be 3.0%. The fitted force constants give no imaginary phonon.", "Much of the heat would pass by tunnelling between modes, which this method overestimates in a crystal of weakly bound layers, chains or molecules. The solution itself came to 1.40 W/(m K), as a mean over directions. That and the figures below may be far off, and count as no values. In our tests, crystals that were too anharmonic mostly came out at 0.4 to 0.9 times their measured conductivities, but CuI at 4 times. The force constants were fitted to the forces in 70 randomly displaced supercells, with Born charges found by perturbation theory with r²SCAN.", "By direction, the solution came to 1.87 W/(m K) along a, 0.89 along b and 1.45 along c. The lowest isn't settled, since much of it is tunnelling between modes, which this method overestimates across weakly bound layers or chains. The middle principal value, 1.43, may be too high, since 83% of it is tunnelling between modes, which this method overestimates across weakly bound chains or molecules.", "The heat capacity is 2.10 MJ/(m³ K). In displacements as large as classical thermal motion's, the cubic forces are 13% of the harmonic ones. The strongest bonds set that figure, which says little of a loosely held atom. Over all the modes, most of which carry little heat, the phonons' widths are on average 17.0% of their frequencies, and would be 3.0% without four-phonon scattering. Four-phonon collisions make 43% of the scattering of those that carry the heat.", "Half of the heat is carried by phonons below 51 cm⁻¹, and nine tenths below 141, in a spectrum that reaches 3758 and whose widest gap runs from 1688 to 3083. Half is carried by free paths of over 5.3 nm, in modes that hold 0.76% of the heat capacity. Half is carried by phonons that are faster than 1.9 km/s, and half by those that live longer than 2.4 ps. These medians follow whichever modes still carry the heat, so more scattering can raise them.", "By frequency, 28% of the heat is carried below 40 cm⁻¹, and from there, in steps of 20 cm⁻¹, the shares are 35, 12, 8, 4, 3, 5 and 1%, with 5% above 180. By branch, counted from the lowest at each wavevector, the first 6 carry 25, 30, 7, 3, 1 and 2%, and the other 210 together 33%.", "These are the 8 modes with the largest shares of the heat on this mesh of 45 wavevectors, each with its number of equivalent wavevectors, its frequency, speed and lifetime, and their joint share: branch 2 at q = (1/3, 1/5, −1/3), ×4, 52 cm⁻¹, 3.2 km/s, 3.5 ps, 11.0%; branch 1 at q = (0, 0, 1/3), ×2, 21 cm⁻¹, 2.3 km/s, 10 ps, 4.7%; branch 1 at q = (0, 1/5, 1/3), ×4, 45 cm⁻¹, 2.1 km/s, 2.9 ps, 4.5%; branch 2 at q = (0, 1/5, 1/3), ×4, 49 cm⁻¹, 2.4 km/s, 2.3 ps, 4.4%; branch 1 at q = (0, 1/5, 0), ×2, 36 cm⁻¹, 1.9 km/s, 5.1 ps, 4.3%; branch 2 at q = (1/3, 0, 0), ×2, 21 cm⁻¹, 1.8 km/s, 17 ps, 4.3%; branch 2 at q = (1/3, 0, −1/3), ×2, 33 cm⁻¹, 2.9 km/s, 4.9 ps, 3.9%; branch 2 at q = (0, 1/5, 0), ×2, 42 cm⁻¹, 1.9 km/s, 4.5 ps, 3.8%. The modes nearest Γ also stand for the longer waves that the mesh misses, so their shares, and those of the lowest frequencies, depend on the mesh. The four-phonon rates are sampled at random, so the lifetime and share of a mode that is scattered mostly that way can be far off.", "It would be 44% higher without four-phonon scattering, the same with one isotope of each element, and the same by relaxation times, which treat every collision as resisting the flow. Tunnelling between modes gives 69% of it, or 0.97 W/(m K), which is left out of the shares of the heat above. Our own correction for the longest sound waves, which phono3py's mesh samples poorly, gives 7% of the conductivity. In grains of 100 nm, whose walls scatter every phonon, it is 1.37 W/(m K), or 98% as much. That includes 0.97 W/(m K) of tunnelling, which was calculated again with the walls' scattering added to the modes' widths. Of the heat in those grains, tunnelling aside, half is carried below 51 cm⁻¹ and nine tenths below 146, and the lowest three branches carry 58%. Tunnelling isn't calculated again for the mean values without four-phonon scattering and with one isotope of each element, but is held at 0.97 W/(m K).", "By the fitted force constants, the lowest optical mode at Γ is 41 cm⁻¹, moving the atoms mostly along b, with 34% of its kinetic energy on O (15% on O2 and 15% on O1), 31% on N (17% on N3 and 12% on N2) and 23% on C (11% on C5); and the lowest mode of the waves that double the cell, at q = (1/2, 0, 0), is 19 cm⁻¹, moving the atoms mostly along b, with 49% of its kinetic energy on O (18% on O2 and 18% on O1), 26% on C (10% on C1) and 14% on N. Under 40 cm⁻¹ the fit can be off by tens of cm⁻¹, and can hide a weak instability. A mode can be low because its atoms are heavy, so these shares needn't show which atom is held most loosely.", "At 300 K its phonons are strongly damped. Heat then also shifts their frequencies, which is left out, and can change the value by a third or more. The widths and the four-phonon share may be too high, and the conductivity too low, since the crystal has stiff bonds, with phonons up to 3758 cm⁻¹, and where such bonds swing, as in a molecular ion, this method can overstate four-phonon scattering. Hydrogen's zero-point motion is large, and its effect on the force constants is left out. In our test, r²SCAN gave LiH 1.5 times its measured conductivity, and NaH 3 times a pressed pellet's.", "In its harmonic spectrum, by frozen waves, a mode at Γ or on the zone's boundary is too soft, beside the calculation's noise, to be sure of its frequency or that it's real.", "The remaining notes are on the crystal's structure and ground state.", "Its volume ends 6% smaller than in the measured structure from which it began. The calculation leaves out thermal and zero-point expansion."]}, "run_times": {"this_property": ["Drawing of randomly displaced supercells: 23 s on 4 vCPUs (AMD EPYC).", "r²SCAN+rVV10 single point, 74 runs: from 11 s (288 atoms, 1 k-point) to 1.7 min (360 atoms, 4 k-points) on 16 vCPUs (Intel Xeon), summing to 31 min.", "r²SCAN DFPT permittivity and Born charges with their ground state (72 atoms, 28 k-points, further k-points of its own for the field's response): 57 s on 16 vCPUs (Intel Xeon).", "phono3py and FourPhonon, phonon Boltzmann transport with three-phonon scattering and randomly sampled four-phonon processes, after a fit of force constants to given forces (72 atoms, 45 three-phonon q-points): 33 min on 32 vCPUs (AMD EPYC).", "Together these used 26 vCPU-hours."]}}